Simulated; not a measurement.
{"material": "amorphous La₆₂Hf₃₁Si₇ oxide", "family": "amorphous high-κ oxides", "design": {"base": "La", "second": "Hf", "second_percent": 31, "third": "Si", "third_percent": 7, "fourth": null, "fourth_percent": 0, "nitrogen": 0}, "nominal_atomic_percent": {"Hf": 11.52, "La": 23.05, "O": 62.83, "Si": 2.6}, "method": "One cell of this glass, which learned potentials quenched from the melt and DFT then relaxed. One cell's values scatter about the glass's. Springs kept the hot anions from pairing. So fast a quench leaves more disorder than a real glass has, and the composition may really crystallise or unmix. VASP then calculated the cells in r²SCAN+rVV10 at one k-point, without spin. A cell counts as relaxed if no force is over 0.15 eV/Å. A learned potential proposes how the ions follow a strain or a field, and directions in which it slides are pinned. That can leave one cell's modulus a fifth too high. The moduli are Voigt's averages, an upper bound. Neighbours are counted within 1.32 times the cation's usual distance to its three nearest anions, and their means are over the cations. The mean bond length averages each kind of bond's median. The formation energy is from the elements' crystals and molecules, whose runs had their own cutoff and k-meshes, with no correction. The electrons' responses are plain r²SCAN's. The spectrum is of independent electrons on a finer mesh, with the empty bands raised by HSE06's shift. Tauc's line is fitted where α is 30,000 to 200,000 per cm, and no gap is given where it ends well below the cells' lowest transitions. The index is at 633 nm, from ε∞ in a finite field, with that spectrum's dispersion.", "check_against_measurements": {"summary": "Against measurements on dense films and bulk glasses of oxides and oxynitrides, this method's mean error, and its root-mean-square error in a change, were: density 1% low and 5% (45 cases); Young's modulus 18% low and 21% (29 cases); index 1% high and 3% (34 cases); dielectric constant κ 3% low and 37% (76 cases); Tauc gap 13% low and 23% (31 cases, and 1 with no value). Over amorphous materials of all sorts, they were 1% high and 2% for 50 bond lengths, and 1% high and 13% for 53 coordination numbers. No formation energy or thermal conductivity was compared.", "properties": {"density": {"bar": "met", "least_change_taken_as_resolved": "12%"}, "Young's modulus": {"bar": "missed, with an error in a change of 21% (23% among films), against a bar of 11% and 64% for predicting no change", "least_change_taken_as_resolved": "26%"}, "refractive index": {"bar": "missed, with an error in a change of 4.1% among films, against a bar of 3.5% and 19% for predicting no change", "least_change_taken_as_resolved": "7%"}, "dielectric constant κ": {"bar": "missed, with an error in a change of 37% (45% among films), against a bar of 15% and 90% for predicting no change", "least_change_taken_as_resolved": "57%"}, "Tauc gap": {"bar": "missed, with an error in a change of 23%, against a bar of 9% and 39% for predicting no change", "least_change_taken_as_resolved": "26%"}, "mean bond length": {"bar": "missed, with an error in a change of 2.7% among films, against a bar of 2% and 22% for predicting no change", "least_change_taken_as_resolved": "4%"}, "mean coordination number": {"bar": "missed, with an error in a change of 13% (15% among films), against a bar of 10% and 69% for predicting no change", "least_change_taken_as_resolved": "17%"}}}, "known_limit": "In the comparison with measurements, five of nine films with much La or Zr had a calculated κ of 1.6 to 1.8 times the measured one, though two of LaLuO₃ had a third too little. So a rise in κ that comes from adding either may not be real.", "atoms_in_the_cell": {"Hf": 12, "La": 24, "O": 64, "Si": 2}, "density_g_per_cm3": 6.844, "youngs_modulus_gpa": 87.47, "mean_coordination": 6.289, "mean_bond_length_angstrom": 2.321, "formation_energy_ev_per_atom": -3.706, "bulk_modulus_gpa": 96.415, "shear_modulus_gpa": 32.425, "failures": [], "structure_from_the_learned_potential": {"cubic_cell_side_angstrom": 11.704, "positions_angstrom": {"Hf": [[3.03, 6.878, 5.281], [8.269, 7.341, 2.173], [10.317, 8.169, 10.217], [0.589, 4.59, 6.675], [4.921, 7.383, 7.612], [11.583, 5.695, 1.235], [5.726, 0.96, 4.909], [0.982, 10.259, 10.508], [8.594, 1.51, 2.413], [11.623, 0.81, 5.011], [8.429, 4.273, 0.83], [3.4, 4.434, 0.978]], "La": [[2.794, 7.934, 1.924], [10.956, 10.651, 1.956], [5.986, 6.116, 10.704], [6.323, 10.737, 2.052], [2.23, 3.038, 3.916], [6.135, 4.716, 3.699], [4.342, 9.761, 10.668], [2.985, 0.375, 1.739], [0.374, 2.399, 0.401], [8.493, 6.913, 6.881], [10.252, 4.718, 9.66], [2.945, 10.508, 5.006], [6.201, 1.433, 10.736], [5.926, 8.219, 4.508], [10.253, 4.118, 4.008], [8.838, 10.643, 4.899], [0.326, 1.698, 8.208], [2.007, 6.679, 9.765], [4.359, 4.248, 7.197], [9.617, 0.259, 10.523], [8.585, 2.175, 7.124], [3.406, 0.638, 8.074], [6.843, 10.667, 7.829], [11.214, 7.891, 4.455]], "O": [[1.778, 8.342, 4.681], [8.246, 3.559, 2.852], [9.386, 8.642, 5.927], [1.584, 5.006, 0.268], [3.09, 6.392, 7.329], [2.436, 2.653, 1.543], [4.039, 4.333, 2.841], [1.074, 0.856, 3.344], [1.089, 11.577, 0.44], [2.301, 8.924, 11.514], [6.639, 8.404, 7.052], [6.605, 8.476, 2.232], [2.157, 3.252, 7.177], [4.109, 7.062, 3.591], [5.325, 11.382, 9.254], [1.886, 5.222, 5.138], [9.676, 5.786, 2.083], [6.402, 8.534, 10.516], [7.907, 1.007, 8.976], [10.493, 3.602, 7.456], [7.446, 0.513, 6.143], [2.264, 2.3, 10.095], [6.683, 1.239, 3.118], [11.148, 10.587, 4.404], [5.802, 2.927, 5.528], [4.745, 11.605, 6.443], [0.387, 8.568, 9.436], [10.392, 4.118, 0.289], [3.898, 0.981, 4.018], [9.453, 6.887, 8.893], [8.698, 9.57, 9.605], [3.512, 4.75, 9.594], [8.66, 11.182, 2.616], [3.59, 10.009, 2.738], [7.918, 4.652, 10.627], [4.063, 6.277, 0.466], [2.632, 10.744, 9.428], [9.624, 8.619, 2.911], [7.548, 10.715, 11.596], [10.82, 5.795, 5.643], [7.045, 5.668, 1.365], [11.166, 6.592, 11.124], [6.004, 5.819, 8.313], [0.554, 5.382, 8.502], [0.573, 7.226, 2.296], [10.232, 1.04, 1.133], [8.633, 8.109, 0.08], [7.663, 6.582, 4.062], [6.32, 10.533, 4.414], [4.881, 0.049, 0.387], [1.506, 0.332, 6.27], [10.76, 2.315, 10.011], [5.109, 6.025, 5.73], [4.158, 7.797, 9.378], [0.243, 2.915, 5.267], [0.269, 4.117, 2.561], [9.811, 1.621, 4.057], [10.29, 0.776, 6.682], [4.681, 2.487, 8.995], [7.869, 2.273, 0.568], [11.572, 11.514, 9.385], [4.504, 3.266, 11.424], [4.073, 8.598, 6.078], [10.798, 9.831, 11.441]], "Si": [[3.594, 3.207, 10.018], [7.782, 9.243, 10.941]]}}, "structure_relaxed_by_dft": {"cubic_cell_side_angstrom": 11.673, "positions_angstrom": {"Hf": [[3.045, 6.863, 5.249], [8.251, 7.329, 2.172], [10.288, 8.127, 10.174], [0.589, 4.59, 6.658], [4.891, 7.37, 7.6], [11.534, 5.678, 1.231], [5.724, 0.983, 4.898], [0.974, 10.214, 10.485], [8.579, 1.505, 2.411], [11.601, 0.791, 5.0], [8.388, 4.252, 0.838], [3.383, 4.421, 0.996]], "La": [[2.778, 7.906, 1.946], [10.934, 10.608, 1.951], [5.944, 6.081, 10.691], [6.28, 10.733, 2.05], [2.231, 3.013, 3.932], [6.103, 4.746, 3.696], [4.338, 9.738, 10.672], [2.982, 0.386, 1.713], [0.371, 2.394, 0.387], [8.465, 6.868, 6.822], [10.183, 4.694, 9.622], [2.954, 10.5, 4.966], [6.196, 1.434, 10.693], [5.924, 8.226, 4.508], [10.221, 4.11, 4.019], [8.821, 10.612, 4.862], [0.329, 1.694, 8.184], [1.992, 6.649, 9.783], [4.357, 4.237, 7.168], [9.584, 0.245, 10.496], [8.588, 2.162, 7.087], [3.403, 0.628, 8.062], [6.826, 10.653, 7.793], [11.204, 7.886, 4.462]], "O": [[1.823, 8.327, 4.557], [8.231, 3.54, 2.86], [9.338, 8.626, 5.903], [1.572, 4.998, 0.277], [3.072, 6.377, 7.298], [2.431, 2.654, 1.539], [4.006, 4.325, 2.865], [1.096, 0.822, 3.339], [1.082, 11.548, 0.441], [2.28, 8.894, 11.506], [6.604, 8.391, 7.021], [6.611, 8.481, 2.238], [2.173, 3.249, 7.136], [4.148, 7.01, 3.568], [5.306, 11.332, 9.228], [1.857, 5.235, 5.108], [9.633, 5.766, 2.071], [6.381, 8.475, 10.495], [7.877, 0.979, 8.953], [10.454, 3.619, 7.403], [7.443, 0.517, 6.095], [2.268, 2.302, 10.082], [6.667, 1.242, 3.113], [11.145, 10.533, 4.397], [5.836, 2.95, 5.529], [4.746, 11.59, 6.424], [0.388, 8.535, 9.39], [10.344, 4.1, 0.287], [3.892, 1.003, 3.997], [9.42, 6.85, 8.855], [8.68, 9.533, 9.578], [3.519, 4.751, 9.555], [8.627, 11.145, 2.592], [3.653, 9.985, 2.69], [7.865, 4.615, 10.61], [4.026, 6.269, 0.472], [2.62, 10.731, 9.437], [9.592, 8.604, 2.93], [7.503, 10.675, 11.564], [10.76, 5.799, 5.641], [6.998, 5.648, 1.384], [11.124, 6.557, 11.086], [5.984, 5.818, 8.285], [0.561, 5.331, 8.5], [0.539, 7.236, 2.263], [10.205, 1.042, 1.133], [8.612, 8.067, 0.095], [7.666, 6.565, 4.079], [6.275, 10.527, 4.414], [4.866, 0.081, 0.365], [1.53, 0.333, 6.247], [10.702, 2.308, 9.963], [5.091, 6.02, 5.717], [4.126, 7.791, 9.361], [0.245, 2.888, 5.283], [0.256, 4.101, 2.561], [9.795, 1.584, 4.065], [10.299, 0.753, 6.669], [4.685, 2.486, 8.961], [7.833, 2.248, 0.57], [11.532, 11.478, 9.367], [4.515, 3.29, 11.402], [4.038, 8.581, 6.056], [10.768, 9.78, 11.42]], "Si": [[3.604, 3.208, 9.992], [7.758, 9.2, 10.914]]}}, "run_times": ["melt and quench on the learned potential PET-MAD-S 1.6 (with VASP's single points, to correct its pressure), 6 runs (97 to 102 atoms): 7,494 to 15,521 s each on 4 vCPUs (AMD EPYC).", "r²SCAN+rVV10 relaxation in VASP, 6 runs (97 to 102 atoms): 461 to 1,648 s each on 16 vCPUs (AMD EPYC, Intel Xeon).", "r²SCAN response to a field in VASP, 4 runs (97 to 102 atoms): 1,958 to 4,751 s each on 16 vCPUs (AMD EPYC, Intel Xeon).", "r²SCAN+rVV10 force constants in VASP, 4 runs (97 to 102 atoms): 927 to 1,208 s each on 16 vCPUs (AMD EPYC, Intel Xeon).", "r²SCAN+rVV10 elastic constants in VASP, 6 runs (97 to 102 atoms): 1,790 to 5,021 s each on 16 vCPUs (AMD EPYC, Intel Xeon).", "HSE06 levels in VASP, 4 runs (97 to 102 atoms): 339 to 633 s each on 16 vCPUs (AMD EPYC, Intel Xeon).", "r²SCAN optical spectrum in VASP, 4 runs (97 to 102 atoms): 994 to 2,278 s each on 16 vCPUs (AMD EPYC, Intel Xeon).", "r²SCAN response to a field in VASP (again, by damped steps, as the Born charges had missed their sum rule) (102 atoms): 2,635 s on 16 vCPUs (Intel Xeon)."]}